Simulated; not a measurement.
{"formula": "Na3TlBi2Se6", "space_group": "C2/m", "property": "relaxed structure and formation energy", "method": {"name": "r²SCAN+rVV10", "program": "dft"}, "notes": ["A learned potential took the relaxation's first steps, and DFT finished it. No distortion of lower symmetry was looked for, except any that an order of spins or orbitals brings, so the crystal may be unstable against one.", "The values with spin–orbit coupling rest on a further run, with no atom moved. All the others leave it out. In our tests on four compounds of Pb, formation energies lay 0.12 eV per atom below measured enthalpies on average without the coupling, and 0.03 below with it.", "The hull is built from a list of measured and predicted phases of these elements, in the same method. Most of those were relaxed by a learned potential and then loosely by DFT, which in a few left the potential's cell as it was.", "Without spin–orbit coupling, which lowers free atoms of Tl, Pb, Bi and Po, the cohesive energy is too high.", "A label such as Na1 counts that element's sites, in the structure's order.", "The formation energy is relative to bcc Na, hcp Tl, rhombohedral Bi and trigonal Se.", "Our list of phases has no other structure of this formula, so none was compared.", "Without spin–orbit coupling, a narrow gap in r²SCAN+rVV10 of a compound of Sb, Te, Hg or Tl can be too wide as well as too narrow."], "caution": "Some of these results are doubtful; see the notes after them.", "values": {"formation_energy_eV_per_atom": -0.789, "energy_above_hull_meV_per_atom": 11, "cohesive_energy_eV_per_atom": 3.04, "band_gap_eV": 0.66, "gap_is_direct": false, "least_direct_gap_eV": 1.19, "density_g_per_cm3": 6.22, "volume_Å3_per_atom": 25.91, "magnetic_order": "none", "formation_energy_with_spin_orbit_eV_per_atom": -0.733, "band_gap_with_spin_orbit_eV": 0.61, "least_direct_gap_with_spin_orbit_eV": 1.13, "dimensions_of_bonding": 3, "is_polar": false, "nearest_neighbours_Å": {"Tl–Se": 2.87, "Bi–Se": 2.94, "Na–Se": 2.98}, "neighbours": {"Na1": "6 Se (4 at 2.98 and 2 at 3.05 Å) [NaSe₆ octahedron, angles 85 to 95°]", "Na2": "6 Se (2 at 2.98, 2 at 3.00 and 2 at 3.03 Å) [NaSe₆ octahedron, angles 85 to 94°]", "Tl": "6 Se (2 at 2.87 and 4 at 2.88 Å) [TlSe₆ octahedron]", "Bi": "6 Se at 2.94 Å [BiSe₆ octahedron]", "Se1": "1 Tl at 2.87 Å, 2 Bi at 2.94 Å and 3 Na (2 at 3.00 and 1 at 3.05 Å)", "Se2": "1 Tl at 2.88 Å, 2 Bi at 2.94 Å and 3 Na (2 at 2.98 and 1 at 3.03 Å)"}, "lowest_mixture_of_other_formulas": [{"formula": "NaBiSe2", "space_group": "R-3m", "share_of_atoms": 0.667, "formation_energy_eV_per_atom": -0.859, "structure_is_from": "the Materials Project"}, {"formula": "Na7Tl3Se8", "space_group": "P-1", "share_of_atoms": 0.136, "formation_energy_eV_per_atom": -0.897, "structure_is_by_analogy": true}, {"formula": "TlSe", "space_group": "I4/mcm", "share_of_atoms": 0.121, "formation_energy_eV_per_atom": -0.371, "structure_is_from": "the Materials Project"}, {"formula": "Na2Se3", "space_group": "Pnma", "share_of_atoms": 0.076, "formation_energy_eV_per_atom": -0.809, "structure_is_by_analogy": true}], "energy_above_that_mixture_meV_per_atom": 11}, "structure": {"cell": {"a": 7.163, "b": 12.414, "c": 7.388, "beta": 108.81}, "sites": [["Na", "2a", 0, 0, 0], ["Na", "4g", 0, 0.3315, 0], ["Tl", "2d", 0, 0.5, 0.5], ["Bi", "4h", 0, 0.1666, 0.5], ["Se", "4i", 0.2539, 0, 0.7386], ["Se", "8j", 0.2431, 0.3368, 0.7396]], "relaxed_in": "r²SCAN+rVV10", "before_relaxation": {"source": "a calculated one from the Alexandria database", "space_group": "C2/m", "cell": {"a": 7.263, "b": 12.585, "c": 7.532, "beta": 108.71}, "sites": [["Na", "2a", 0, 0, 0], ["Na", "4g", 0, 0.3319, 0], ["Tl", "2d", 0, 0.5, 0.5], ["Bi", "4h", 0, 0.1666, 0.5], ["Se", "4i", 0.2511, 0, 0.7356], ["Se", "8j", 0.2427, 0.336, 0.7363]]}}, "notes_on_the_results": {"notes": ["With a gap as narrow as this crystal's, r²SCAN+rVV10 can put the wrong valley lowest, as it does in Ge.", "Through its 6 Se, each Na shares edges with 6 Na, 2 Tl and 4 Bi, and corners with 2 Tl and 4 Bi. Through its 6 Se, Tl shares edges with 6 Na and 6 Bi, and corners with 6 Na. Through its 6 Se, Bi shares edges with 6 Na, 3 Tl and 3 Bi, and corners with 6 Na.", "No moments survive from a start with parallel spins.", "The band gap is indirect, from the zone-boundary point k = (0, 1, 0) to a point near k = (0.65, 0, −0.57). The least direct gap lies at a point near k = (0.67, 0, −0.55). Here k is in the reciprocal axes of the conventional cell.", "Spin–orbit coupling changes the gap by at most a third, and on average narrows the direct gaps by under a third of the least one, so the bands are taken not to be inverted by it."], "on_the_method": {"known_error": "On compounds with a large volume per atom in our tests, it missed measured formation enthalpies by 0.06 eV per atom and volumes by 1.7% on average. Its competing phases and elements may have used any of our builds. Put on one zero, their energies agreed within 0.13 meV per atom in nine of ten, but about one magnetic run in fifty ended in another state."}}, "run_times": {"relaxation_and_ground_state": ["The learned potential PET-MAD, first guess at the structure, which DFT may not use (12 atoms): 9 s on 4 vCPUs (Intel Xeon).", "r²SCAN+rVV10 single point, 2 runs (12 atoms): 21 s (36 k-points) and 23 s (40 k-points, spin-polarised) on 4 vCPUs (Intel Xeon).", "r²SCAN+rVV10 single point (12 atoms, 135 k-points): 15 s on 16 vCPUs (Intel Xeon).", "r²SCAN+rVV10 relaxation (12 atoms, 4×4×4 k-mesh, 6 steps): 12 s on 16 vCPUs (Intel Xeon).", "r²SCAN+rVV10 single point with band energies, 3 runs (12 atoms, 80 k-points): from 10 s (bands at 17 k-points) to 23 s (bands at 152 k-points) on 16 vCPUs (Intel Xeon), summing to 46 s.", "r²SCAN+rVV10+SOC single point with band energies, 2 runs (12 atoms, 36 k-points): 21 s (bands at 13 k-points) and 24 s (with a search for the band edges over many further k-points) on 16 vCPUs (Intel Xeon).", "Together these used 35 vCPU-minutes."]}}